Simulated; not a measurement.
{"material": "amorphous HfSiO₄", "defect": "electrons trapped by the film itself, singly and as a closed-shell pair", "method": "These results are calculated by density functional theory, in the hybrid HSE06 unless a key names another functional. The film is modelled by 6 periodic cells, with no surface, which were chosen from 8 for a low energy, a wide gap and few dangling bonds. First the learned potential PET-MAD-S 1.6 quenched them from the melt at about 70 K/ps, with springs to keep hot anions from pairing. r²SCAN then aged each by keeping whichever of over 100 local disturbances lowered it, and r²SCAN+rVV10 relaxed it to zero stress. Plain r²SCAN then relaxed its atoms once more. Each site is one cell, with the deepest trap that was found in it at each charge. A pair can lie elsewhere than a single carrier, or switch several bonds, so U needn't be one trap's. Our plane-wave PAW DFT code relaxed each charge at fixed volume and spin, first in r²SCAN (500 eV) from distorted starts and from the neighbouring charges' structures, and then in HSE06 (450 eV) from the best of those, at Γ. Spin–orbit coupling and zero-point motion are left out. Charged cells have Kumagai and Oba's correction, and vertical levels that of Gake et al., both in our own code, with the film's dielectric constants from perturbation theory in r²SCAN, at Γ in one to three of its cells.", "known_error": "In our tests, mostly on vacancies, H and main-group guests in oxides and nitrides, a site's thermodynamic level in HSE06 moved by 0.05 eV in VASP at the same structures (root mean square), by 0.2 in a cell four times as large, and by 0.2 with 60% more starts, which moved a mean of six sites by 0.1. Most hardly moved, and a few by 1 eV or more. Those starts moved HSE06's vertical levels by 0.4 eV, and formation energies in both HSE06 and r²SCAN by 0.2, apart from two sites in Si₃N₄. Where we compared them, HSE06's gaps of such cells lay from about 1.5 eV under measured ones (SiO₂ and AlN) to about 1 over (Nb₂O₅), so whether a level near an edge is in a real film's gap isn't settled.", "check_against_measurements": "In HSE06, eleven vertical levels in amorphous oxides were 0.9 eV from measured absorption, photoemission and detrapping energies (root mean square), which misses our bar of 0.6, though an absorption also has the attraction that these leave out. The error in a change was 1.2 eV, against 2.1 for predicting none. HSE06's thermodynamic levels in two silicate glasses failed against redox potentials in melts: under 80% of pairs were in order, and changes were worse than predicting none. A melt compensates each charge and these cells don't, and the errors follow the defect's charge, by about 1 eV for each unit.", "definitions": "A level is the Fermi level at which two relaxed charges are equal in energy, whatever barrier lies between them. A vertical level keeps the atoms of its first charge, and has no attraction between electron and hole. Each method's edges are its own highest filled and lowest empty levels of the same cell with nothing added. They can be tail states, and they and the film's own traps can lie on the miscoordinated atoms that a fast quench leaves. U is the level at which a charge gains an electron less that at which it loses one. A carrier counts as spread if under about half of it lies in a sphere of 15 atoms' volume. So small a cell can't hold a shallow, hydrogen-like state. A state with no unpaired electron is spin-restricted. Each method has its own state of each charge, which is the lowest that it found, except that one with a spread carrier has to be 0.7 eV lower to count. Charges that weren't tried can be lower, as the film itself can trap further carriers. A bond is any contact within 0.45 Å of the covalent radii's sum that no third atom bridges at over 80°. An atom's spin or share is that in its Voronoi cell.", "charges_tried": ["0", "−1", "−2"], "site": "4 of 6", "the_host_cells_atoms_by_number_of_bonds_in_r2scan": {"Hf": {"5": 4, "6": 9, "7": 5}, "O": {"2": 37, "3": 33, "4": 2}, "Si": {"4": 18}}, "structure_before_relaxing_made_from_the_r2scan_host": {"lattice_angstrom": [[11.671, 0.136, -0.065], [0.136, 11.793, 0.113], [-0.066, 0.114, 11.023]], "positions_angstrom": {"Hf1": [11.41, 11.2, 8.56], "Hf2": [4.65, 9.94, 5.41], "Hf3": [6.62, 8.73, 2.95], "Hf4": [5.67, 0.86, 3.98], "Hf5": [9.27, 8.8, 1.05], "Hf6": [10.23, 3.2, 1.16], "Hf7": [3.83, 8.27, 1.97], "Hf8": [5.29, 6.45, 5.55], "Hf9": [5.61, 5.52, 9.22], "Hf10": [6.31, 8.98, 8.08], "Hf11": [10.28, 2.3, 8.36], "Hf12": [6.39, 11.01, 0.47], "Hf13": [8.24, 10.66, 5.15], "Hf14": [5.71, 2.35, 0.66], "Hf15": [7.97, 11.83, 8.65], "Hf16": [9.15, 7.39, 5.7], "Hf17": [7.79, 4.68, 6.71], "Hf18": [9.25, 2.15, 4.93], "O19": [7.54, 10.64, 6.95], "O20": [0.67, 1.09, 8.43], "O21": [11.48, 3.58, 7.49], "O22": [1.17, 6.86, 9.68], "O23": [1.81, 2.32, 6.34], "O24": [0.93, 4.69, 5.54], "O25": [10.71, 7.82, 8.32], "O26": [3.38, 10.98, 4.02], "O27": [9.76, 3.53, 10.1], "O28": [8.96, 8.13, 10.3], "O29": [9.8, 1.26, 1.34], "O30": [9.29, 5.88, 3.7], "O31": [0.27, 10.84, 6.74], "O32": [4.72, 10.29, 7.57], "O33": [9.98, 5.2, 1.3], "O34": [6.14, 0.87, 2.03], "O35": [3.28, 0.73, 7.89], "O36": [2.2, 9.01, 2.75], "O37": [5.1, 0.8, 10.74], "O38": [0.75, 9.47, 9.25], "O39": [7.55, 3.04, 0.27], "O40": [1.28, 7.79, 7.23], "O41": [2.63, 3.85, 2.88], "O42": [7.49, 4.55, 8.91], "O43": [5.82, 8.44, 6.19], "O44": [0.48, 3.04, 1.47], "O45": [7.77, 3.82, 4.8], "O46": [8.24, 8.19, 7.69], "O47": [6.71, 10.28, 9.63], "O48": [8.19, 11.91, 10.83], "O49": [2.85, 3.02, 0.34], "O50": [10.01, 11.86, 4.85], "O51": [3.21, 7.4, 0.32], "O52": [4.95, 3.49, 9.88], "O53": [6.02, 0.78, 8.04], "O54": [11.15, 2.63, 5.03], "O55": [9.58, 10.19, 8.83], "O56": [1.72, 5.28, 0.78], "O57": [2.62, 9.2, 5.48], "O58": [9.0, 2.96, 6.75], "O59": [11.02, 7.04, 5.2], "O60": [4.76, 8.36, 3.94], "O61": [8.16, 2.05, 8.95], "O62": [5.77, 5.23, 7.15], "O63": [3.35, 5.34, 9.81], "O64": [4.64, 2.51, 4.15], "O65": [10.49, 0.72, 9.95], "O66": [5.55, 7.44, 8.97], "O67": [5.17, 9.63, 1.46], "O68": [9.67, 0.57, 7.51], "O69": [6.45, 5.68, 0.0], "O70": [5.45, 6.95, 2.13], "O71": [7.2, 4.95, 2.42], "O72": [1.85, 6.92, 4.72], "O73": [10.32, 10.45, 0.78], "O74": [4.59, 5.15, 4.21], "O75": [0.56, 10.4, 4.23], "O76": [7.75, 9.99, 1.79], "O77": [9.26, 3.27, 3.03], "O78": [0.17, 5.55, 3.18], "O79": [9.28, 5.81, 6.89], "O80": [6.27, 10.54, 4.17], "O81": [7.31, 6.32, 5.37], "O82": [7.77, 7.42, 1.72], "O83": [2.49, 3.04, 8.75], "O84": [10.49, 7.73, 2.14], "O85": [10.0, 9.55, 5.61], "O86": [8.04, 8.71, 4.37], "O87": [7.51, 0.94, 4.7], "O88": [4.97, 3.69, 1.9], "O89": [4.8, 0.22, 5.76], "O90": [3.67, 6.99, 6.59], "Si91": [9.37, 8.56, 8.81], "Si92": [6.72, 6.18, 1.47], "Si93": [3.33, 3.66, 9.94], "Si94": [0.61, 7.98, 8.66], "Si95": [10.43, 6.18, 2.49], "Si96": [9.82, 11.92, 0.34], "Si97": [11.12, 10.73, 5.34], "Si98": [4.7, 0.16, 7.4], "Si99": [4.22, 3.85, 3.33], "Si100": [2.11, 9.98, 4.02], "Si101": [0.49, 3.26, 6.1], "Si102": [2.05, 1.76, 7.84], "Si103": [0.53, 5.99, 4.7], "Si104": [2.3, 6.34, 10.68], "Si105": [8.12, 3.38, 9.85], "Si106": [1.89, 3.8, 1.45], "Si107": [8.33, 4.56, 3.47], "Si108": [2.34, 7.66, 6.06]}}, "gap_in_hse06_ev": 5.93, "gap_in_r2scan_ev": 4.77, "levels": [{"charges": "0/−1", "above_valence_edge_in_hse06_ev": 5.41, "below_conduction_edge_in_hse06_ev": 0.52, "above_valence_edge_in_r2scan_ev": 4.52}, {"charges": "−1/−2", "above_valence_edge_in_hse06_ev": 5.0, "below_conduction_edge_in_hse06_ev": 0.94, "above_valence_edge_in_r2scan_ev": 4.2}, {"charges": "0/−2", "above_valence_edge_in_hse06_ev": 5.21, "below_conduction_edge_in_hse06_ev": 0.73, "above_valence_edge_in_r2scan_ev": 4.36}], "vertical_levels": [{"from_charge": "−1", "to_charge": "0", "above_valence_edge_in_hse06_ev": 4.15, "below_conduction_edge_in_hse06_ev": 1.78}, {"from_charge": "−1", "to_charge": "−2", "above_valence_edge_in_hse06_ev": 6.8, "below_conduction_edge_in_hse06_ev": -0.87, "notes_on_hse06": ["Here it lies within the conduction band."]}, {"from_charge": "−2", "to_charge": "−1", "above_valence_edge_in_hse06_ev": 1.59, "below_conduction_edge_in_hse06_ev": 4.35}], "u_by_charge_in_hse06_ev": {"−1": -0.42}, "states_in_hse06": [{"charge": "0", "unpaired_electrons": 0, "lowest_of_the_charges_tried_at_fermi_levels": "below 5.21 eV", "unpaired_electrons_tried_in_either_method": [0], "starts": {"HSE06": 1, "r²SCAN": 3}, "largest_force_ev_per_angstrom": 0.037}, {"charge": "−1", "unpaired_electrons": 1, "carriers": "bound", "correction_included_in_hse06_ev": 0.17, "atoms_with_most_spin": [{"atom": "Hf3", "spin": 0.36, "bonds": "O at 2.05, O at 2.14, O at 2.15, O at 2.17, O at 2.22, O at 2.31, O at 2.34 Å"}, {"atom": "Hf8", "spin": 0.25, "bonds": "O at 2.01, O at 2.05, O at 2.05, O at 2.18, O at 2.24, O at 2.35 Å"}], "other_minima": [{"uncorrected_energy_over_this_in_hse06_ev": 0.39, "unpaired_electrons": 1}, {"uncorrected_energy_over_this_in_hse06_ev": 0.64, "unpaired_electrons": 1}], "unpaired_electrons_tried_in_either_method": [1], "starts": {"HSE06": 6, "r²SCAN": 11}, "largest_force_ev_per_angstrom": 0.026, "relaxed_positions_of_atoms_that_moved_over_0.15_angstrom": {"Hf8": [5.39, 6.59, 5.34], "O90": [3.78, 7.12, 6.48]}}, {"charge": "−2", "unpaired_electrons": 0, "carriers": "bound", "lowest_of_the_charges_tried_at_fermi_levels": "above 5.21 eV", "correction_included_in_hse06_ev": 0.58, "trapped_pairs": [{"what": "a pair of electrons", "mainly_on": [{"atom": "Si100", "share": 0.65, "bonds": "O at 1.64, O at 1.67 Å"}, {"atom": "O75", "share": 0.11, "bonds": "Si at 1.61, Si at 1.67 Å"}, {"atom": "O36", "share": 0.1, "bonds": "Si at 1.64, Hf at 1.94 Å"}]}], "unpaired_electrons_tried_in_either_method": [0], "starts": {"HSE06": 1, "r²SCAN": 17}, "largest_force_ev_per_angstrom": 0.042, "relaxed_positions_of_atoms_that_moved_over_0.15_angstrom": {"Hf1": [11.42, 11.2, 8.4], "Hf2": [4.49, 10.0, 5.35], "Hf4": [5.42, 0.7, 3.9], "Hf7": [3.77, 8.43, 2.05], "O22": [1.19, 6.96, 9.79], "O26": [4.05, 11.21, 3.79], "O31": [0.27, 10.87, 6.58], "O36": [2.11, 9.38, 2.38], "O40": [1.27, 7.64, 7.27], "O51": [3.24, 7.35, 0.48], "O57": [2.76, 9.24, 5.83], "O75": [0.28, 10.1, 4.04], "O80": [6.41, 10.46, 4.19], "O90": [3.62, 6.81, 6.6], "Si100": [1.26, 10.71, 2.83]}}]}